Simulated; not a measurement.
{"material": "amorphous Ta₅₃Zr₄₇", "nominal_atomic_percent": {"Ta": 53.0, "Zr": 47.0}, "how_its_cells_were_made": "The learned potential PET-MAD-S 1.6 cooled 6 melts of about 100 atoms (starting temperature 2500 to 2600 K) at 19 to 180 K/ps, with its pressure corrected to DFT's, to 45% of their starting temperature, and then to 300 K in a few ps. VASP, in r²SCAN at one k-point, without spin, then relaxed each glass's atoms and volume at 0 K. So fast a quench leaves more disorder than a real glass has, and the composition may really crystallise or unmix.", "cell": "Number 5 of 6. One cell's values scatter about the glass's.", "atoms_in_the_cell": {"Ta": 52, "Zr": 46}, "structure": {"method": "A learned potential's quench, relaxed in r²SCAN by VASP.", "cubic_cell_side_angstrom": 12.677, "positions_angstrom": {"Ta": [[12.59, 3.11, 5.35], [1.14, 5.03, 11.55], [2.55, 8.4, 5.53], [8.38, 2.54, 7.31], [9.35, 0.16, 1.5], [4.93, 12.23, 9.68], [8.64, 10.75, 3.46], [0.13, 10.81, 12.07], [4.52, 2.91, 1.93], [11.66, 5.83, 6.24], [9.51, 6.79, 4.65], [6.34, 0.57, 7.12], [3.48, 9.2, 8.05], [0.89, 10.34, 6.6], [1.03, 7.35, 7.33], [8.91, 5.59, 2.19], [11.77, 0.81, 0.25], [12.13, 3.25, 10.45], [0.0, 0.42, 10.45], [7.97, 7.29, 0.19], [10.27, 1.32, 9.03], [2.64, 3.14, 6.0], [8.92, 9.46, 8.78], [10.84, 1.11, 6.17], [11.04, 3.64, 7.71], [1.92, 2.56, 3.24], [3.79, 11.45, 6.5], [7.95, 10.27, 0.93], [5.67, 6.83, 11.13], [11.34, 1.24, 3.46], [5.38, 11.41, 12.52], [11.54, 5.27, 3.47], [3.07, 7.04, 12.67], [0.34, 9.23, 1.64], [2.1, 11.83, 8.8], [2.5, 4.82, 1.65], [1.03, 4.58, 8.04], [5.35, 10.47, 2.54], [0.71, 7.9, 11.65], [6.22, 7.77, 8.37], [5.48, 8.62, 0.56], [3.7, 1.25, 7.66], [9.74, 2.14, 11.63], [2.4, 2.0, 10.19], [6.31, 10.41, 7.88], [8.52, 6.83, 10.19], [3.66, 0.19, 1.96], [10.92, 10.85, 1.5], [6.46, 5.13, 8.97], [7.85, 12.37, 9.34], [9.21, 4.08, 9.75], [7.51, 0.46, 11.95]], "Zr": [[1.84, 2.29, 0.19], [2.79, 6.73, 9.7], [1.5, 5.55, 4.68], [4.25, 4.82, 4.1], [3.89, 6.11, 6.93], [5.73, 3.47, 6.56], [8.29, 1.08, 4.52], [1.33, 0.41, 5.32], [3.77, 3.9, 8.91], [11.49, 11.54, 8.23], [2.91, 10.07, 0.98], [10.51, 8.7, 11.68], [9.96, 11.63, 11.24], [9.67, 3.75, 4.9], [11.04, 8.65, 7.1], [7.08, 7.99, 3.01], [12.09, 3.36, 1.44], [8.15, 8.9, 5.91], [3.39, 7.69, 2.87], [10.12, 8.27, 2.28], [6.6, 0.53, 2.08], [4.47, 1.25, 4.57], [0.57, 1.66, 7.95], [7.12, 9.65, 10.83], [6.51, 2.3, 9.61], [0.79, 12.36, 2.16], [3.82, 9.48, 10.74], [2.61, 12.25, 11.75], [6.78, 6.11, 5.52], [8.9, 11.71, 6.7], [0.51, 9.46, 9.48], [10.43, 5.32, 12.23], [8.92, 2.82, 1.71], [2.53, 10.66, 3.9], [11.43, 11.09, 4.56], [5.18, 8.82, 5.53], [12.53, 8.1, 4.4], [8.96, 6.03, 7.48], [4.85, 1.62, 12.04], [6.32, 11.43, 4.91], [0.13, 6.53, 1.4], [7.34, 4.32, 12.07], [4.08, 4.4, 11.78], [11.69, 6.3, 9.44], [6.95, 3.77, 3.63], [5.58, 5.75, 1.45]]}}, "density": {"method": "The volume that VASP's r²SCAN gave after the learned potential's quench.", "known_error": "Against 31 measured amorphous metals it was 3% high on average, and its root-mean-square error in a change was 9%.", "g_per_cm3": 11.1}, "resistivity": {"method": "Calculated by the Kubo–Greenwood formula, in r²SCAN without spin, by our plane-wave PAW DFT code, at 500 eV on a shifted 3×3×3 mesh. The formula's delta function is broadened to a half-width of 0.1 eV at 1/e of its height. The conductivity is averaged over the axes. The structure is VASP's relaxed one, with no thermal motion, so the temperature enters only by the Fermi function. Spin–orbit coupling, localisation beyond the cell, and a real sample's impurities, voids and surfaces are left out.", "known_error": "It narrowly missed our bar on 93 measured amorphous metals with under 40% of Mn, Fe and Co. It was about 10% low on average, and the root-mean-square error of the logarithm was 26% (32% among films), against 53% for one constant. By a split made afterwards, the 71 that are based on transition metals give 21% against 28%, with 83% of clearly different pairs in the right order, where our bar is 85%. All ten that measure over 300 µΩ cm came out at 0.4 to 0.7 of that. Only one of the 93 held nitrogen, and none was a boride or phosphide of an early transition metal.", "at_300_k_microohm_cm": 135.0, "at_other_broadenings_microohm_cm": {"0.05 eV": 134.0, "0.2 eV": 135.0, "0.4 eV": 131.0}, "notes_on_the_results": {"cautions": ["Among the checked alloys that were calculated at 100 to 200 µΩ cm, one constant did as well as this method (22%), so a small difference from another such alloy may not be real."]}}, "density_of_states": {"method": "Our sums over the same levels, in r²SCAN without spin, by our plane-wave PAW DFT code, each broadened by exp(−x²/s²) with s = 0.15 eV, and counting both spins.", "known_error": "It wasn't checked against measurements. A measured Sommerfeld coefficient is larger than the bare one, by the electrons' coupling to vibrations and spins.", "at_the_fermi_level_per_ev_and_atom": 1.0}, "run_times": ["r²SCAN ground state and Kubo–Greenwood sums in our DFT code (98 atoms): 471 s on 16 vCPUs (AMD EPYC)."]}